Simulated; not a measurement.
{"material": "amorphous SiO₂/largely crystalline HfO₂ with an oxide layer of 50% Ce and 50% Nb", "family": "dipole layers between amorphous silica and largely crystalline hafnia", "design": {"dopant": "Nb", "codopant": "Ce", "share": 50}, "added_cations_1e14_per_cm2": {"Ce": 3.63, "Nb": 3.63}, "method": "Learned potentials made this structure. NEP89 quenched the two films, and PET-MAD relaxed them, and then, with every mass set to 25 u, melted the middle of the stack at 5000 K, held it at 3200 K for 4.5 ps, cooled it to 1400 K in 9 ps and then to 100 K, and relaxed it. r²SCAN at 500 eV (PAW, Γ point, dipole correction) then relaxed it for up to 12 steps, towards 0.12 eV/Å. Atoms tagged 0 stayed where the potentials put them, and those tagged 2 moved as one body. The undoped stacks' and crystalline oxides' values were calculated beforehand in the DFT code, with the same PAW files. A threshold shift is the vacuum step of a blank, which is the same stack with a layer of HfO₂, less this stack's.", "check_against_measurements": "This method missed its check: for six elements, differences between mean shifts were 0.32 V off, where 0.25 was allowed and predicting no change gives 0.44. That supports a large change's direction, and not its size. The other quantities are unchecked. No measured shift was compared for Ce. No measured shift was compared for Nb.", "limits": "There is no silicon channel, gate metal or fixed charge, and the layer was put at the interface by hand. The potentials have no explicit long-range electrostatics. PET-MAD's energies favour large dipoles more than r²SCAN's do, so it probably exaggerates differences between layers. The slab's free faces can set its gap. The melt's height is fixed by an assumed volume for each oxide, which the added thickness mostly repeats.", "note": "This is one small glass. Its step scatters from glass to glass by 0.6 to 1.2 V, depending on the layer, so only the mean of many is a prediction. A state's shares are as the DFT code divides it among the atoms, and another division would give other shares.", "zero_of_the_shifts": "The blank only adds HfO₂ to HfO₂, which should shift nothing, yet its vacuum step lies 0.26 ± 0.05 V from that of the stack with no layer, for an unknown cause. So the zero of these shifts is unsure by about that much, and those from the blank were mostly more negative than the measured ones.", "threshold_shift_of_all_cells_V": {"mean": -0.477, "standard_error": 0.052, "cells": 123, "mean_from_the_stack_with_no_layer": -0.204}, "r2SCAN": {"vacuum_step_hafnia_less_silica_eV": -1.607, "slab_gap_eV": 1.554, "highest_filled_state_shares": {"Si": 0.01, "O": 0.91, "Hf": 0.01, "Nb": 0.01, "Ce": 0.06}, "lowest_empty_state_shares": {"Si": 0.0, "O": 0.04, "Hf": 0.0, "Nb": 0.0, "Ce": 0.96}, "threshold_shift_V": -0.02, "largest_force_left_eV_per_angstrom": 0.564, "dopants": {"Ce": {"effective_coordination_number": 4.59, "oxygen_bond_angstrom": 2.212, "share_of_its_oxygens_on_Si": 0.47, "share_of_its_oxygens_on_Hf": 0.37}, "Nb": {"effective_coordination_number": 4.92, "oxygen_bond_angstrom": 1.957, "share_of_its_oxygens_on_Si": 0.24, "share_of_its_oxygens_on_Hf": 0.62}}, "Si_O_Si_bridges": 41, "oxygens_on_one_Si": 14, "O_O_bonds": 0}, "structure_from_the_learned_potentials": {"cell_angstrom": [10.5, 10.5, 30.0], "elements": "Si Si O O Si O O Si O Si Si Si O O O O Si Si O O O O Si O O O O O Si O Si O O O O O Si O Si O Si O O O O O O O O O Si O Si Si Si Si O Si O O O O O Si Si O O O O O O Si O O O O O O Hf O O O O O Hf O O Hf O Hf O O Hf O O O Hf Hf O Hf Hf O O Hf O O O O Hf Hf O Hf Hf Hf O O O O Hf O O O O O O O Hf O Hf Hf O O Hf O O O O Hf Hf Hf O Hf O O Nb Ce O Ce O O Nb O O O Ce O O O Nb O Nb Ce O O O O O O O O", "tags": "10011110111001011101001010100101101010011100011111101000111000010011101011221221211222222111112112122221121222212121111222111111212221212121112211111111111111111111111111", "positions_angstrom": [[8.703, 7.911, 14.545], [10.06, 7.42, 6.482], [2.42, 7.739, 7.621], [3.602, 8.433, 10.055], [8.518, 0.93, 12.212], [0.323, 3.338, 9.553], [6.153, 5.236, 10.434], [6.4, 3.985, 7.029], [3.799, 10.177, 12.594], [2.401, 0.492, 12.342], [8.368, 9.177, 18.397], [7.18, 6.887, 6.176], [9.618, 8.591, 7.534], [10.204, 4.928, 15.796], [2.889, 2.609, 8.545], [0.576, 9.598, 10.002], [9.478, 2.704, 10.194], [7.584, 4.972, 9.769], [6.654, 5.325, 6.086], [9.533, 5.267, 12.46], [2.307, 5.9, 5.825], [6.117, 7.909, 5.446], [4.713, 4.936, 11.128], [0.992, 3.598, 7.019], [4.167, 3.757, 10.187], [8.722, 7.001, 5.616], [10.333, 7.69, 11.559], [6.251, 1.048, 8.593], [8.091, 9.01, 7.899], [4.778, 4.782, 12.732], [3.432, 8.661, 8.471], [2.252, 0.962, 10.771], [4.926, 2.927, 14.947], [0.709, 1.144, 8.466], [8.365, 3.801, 10.531], [4.889, 4.062, 7.598], [9.12, 6.639, 11.759], [2.571, 5.163, 8.299], [4.986, 8.916, 6.071], [5.47, 7.537, 11.823], [1.626, 0.2, 9.445], [9.172, 9.983, 11.943], [0.806, 8.001, 5.578], [0.138, 6.085, 7.243], [6.625, 2.439, 6.448], [1.171, 9.908, 12.512], [8.754, 1.591, 9.252], [8.228, 7.348, 13.015], [9.669, 2.027, 11.69], [8.421, 6.322, 10.288], [3.915, 7.542, 11.36], [2.778, 10.134, 8.464], [0.074, 9.285, 11.514], [1.266, 2.675, 8.354], [3.678, 4.028, 8.665], [6.469, 0.862, 6.968], [3.079, 7.765, 12.753], [3.606, 9.007, 13.743], [7.515, 7.209, 15.436], [7.447, 4.266, 8.228], [7.717, 10.283, 6.912], [4.834, 8.659, 7.677], [3.55, 8.438, 5.384], [7.462, 0.671, 9.627], [1.484, 5.181, 7.074], [7.299, 7.582, 7.662], [9.323, 9.68, 19.549], [7.833, 9.593, 9.383], [2.546, 9.558, 14.846], [5.354, 0.035, 6.043], [6.762, 1.118, 16.25], [2.321, 7.546, 6.006], [2.368, 1.551, 13.571], [0.066, 0.73, 15.129], [3.67, 4.354, 24.565], [6.115, 7.848, 24.613], [1.934, 7.725, 20.972], [6.435, 6.097, 22.801], [7.552, 0.849, 23.08], [0.372, 2.854, 18.858], [3.714, 6.093, 22.604], [8.896, 2.622, 16.146], [5.069, 3.811, 20.485], [8.969, 9.596, 22.604], [7.553, 4.348, 23.087], [8.923, 7.849, 24.561], [3.669, 0.849, 24.556], [2.304, 7.846, 23.082], [6.11, 0.844, 24.605], [4.65, 1.826, 20.625], [1.368, 0.579, 17.354], [7.409, 4.2, 14.386], [0.224, 9.167, 20.792], [3.592, 6.062, 10.805], [8.917, 0.851, 24.557], [5.424, 2.046, 18.716], [5.359, 0.304, 17.624], [10.217, 6.096, 24.19], [6.345, 4.11, 17.14], [2.304, 4.348, 23.087], [4.968, 9.594, 24.184], [6.434, 2.599, 22.798], [1.189, 9.597, 22.802], [6.685, 3.733, 19.131], [5.17, 5.986, 15.663], [6.114, 4.344, 24.616], [8.382, 5.002, 18.421], [8.962, 2.602, 22.604], [4.966, 6.095, 24.192], [2.3, 0.848, 23.085], [3.713, 2.604, 22.606], [8.4, 6.204, 20.164], [7.555, 7.846, 23.086], [5.962, 9.336, 20.58], [1.185, 6.096, 22.795], [0.654, 5.548, 18.068], [3.866, 0.7, 16.49], [6.144, 5.822, 19.389], [9.537, 2.849, 20.559], [8.921, 4.354, 24.562], [3.717, 9.594, 22.6], [1.184, 2.597, 22.795], [2.712, 1.425, 20.726], [3.195, 6.34, 19.07], [2.51, 4.701, 20.951], [0.046, 0.992, 20.76], [1.395, 1.163, 19.265], [4.413, 10.326, 19.51], [10.216, 9.596, 24.191], [1.206, 5.945, 20.013], [0.865, 7.844, 24.612], [0.86, 0.848, 24.614], [4.966, 2.597, 24.191], [4.633, 8.587, 17.681], [0.864, 4.344, 24.612], [6.296, 0.789, 21.148], [3.673, 7.847, 24.555], [4.356, 5.766, 20.589], [10.215, 2.597, 24.189], [9.802, 3.957, 17.487], [4.612, 7.859, 20.472], [0.971, 6.562, 16.257], [6.44, 9.595, 22.792], [8.963, 6.099, 22.604], [2.132, 0.834, 15.669], [5.893, 6.66, 13.729], [8.85, 9.931, 17.056], [9.626, 3.742, 13.894], [2.106, 2.724, 15.865], [7.211, 0.957, 11.212], [6.581, 3.04, 15.6], [10.158, 4.759, 20.548], [8.167, 7.567, 18.339], [7.727, 4.317, 20.96], [2.946, 3.915, 14.293], [1.921, 7.93, 17.591], [2.394, 5.746, 15.282], [8.226, 1.47, 13.714], [3.19, 8.37, 18.872], [10.094, 7.299, 20.316], [8.82, 0.567, 15.529], [6.266, 6.626, 17.204], [7.389, 7.866, 20.996], [8.243, 2.454, 19.176], [10.177, 7.587, 15.081], [1.074, 3.901, 13.391], [4.98, 8.49, 14.408], [6.86, 9.739, 18.759], [1.709, 9.668, 19.55], [8.393, 9.5, 14.516]]}, "structure_after_r2SCAN": {"cell_angstrom": [10.5, 10.5, 30.0], "elements": "Si Si O O Si O O Si O Si Si Si O O O O Si Si O O O O Si O O O O O Si O Si O O O O O Si O Si O Si O O O O O O O O O Si O Si Si Si Si O Si O O O O O Si Si O O O O O O Si O O O O O O Hf O O O O O Hf O O Hf O Hf O O Hf O O O Hf Hf O Hf Hf O O Hf O O O O Hf Hf O Hf Hf Hf O O O O Hf O O O O O O O Hf O Hf Hf O O Hf O O O O Hf Hf Hf O Hf O O Nb Ce O Ce O O Nb O O O Ce O O O Nb O Nb Ce O O O O O O O O", "tags": "10011110111001011101001010100101101010011100011111101000111000010011101011221221211222222111112112122221121222212121111222111111212221212121112211111111111111111111111111", "positions_angstrom": [[9.001, 7.52, 14.371], [10.06, 7.42, 6.482], [2.42, 7.739, 7.621], [3.608, 8.411, 10.05], [8.568, 0.736, 12.137], [0.29, 3.318, 9.543], [6.246, 5.247, 10.418], [6.4, 3.985, 7.029], [3.951, 10.074, 12.473], [2.506, 0.332, 12.289], [8.865, 8.515, 18.048], [7.18, 6.887, 6.176], [9.618, 8.591, 7.534], [10.614, 4.557, 15.426], [2.889, 2.609, 8.545], [0.625, 9.533, 9.916], [9.465, 2.619, 10.157], [7.647, 4.879, 9.75], [6.654, 5.325, 6.086], [10.054, 4.992, 12.102], [2.307, 5.9, 5.825], [6.117, 7.909, 5.446], [4.816, 4.879, 11.075], [0.992, 3.598, 7.019], [4.245, 3.709, 10.152], [8.722, 7.001, 5.616], [10.527, 7.544, 11.433], [6.251, 1.048, 8.593], [8.091, 9.01, 7.899], [4.924, 4.683, 12.666], [3.432, 8.661, 8.471], [2.267, 0.911, 10.771], [5.351, 2.5, 14.646], [0.709, 1.144, 8.466], [8.291, 3.639, 10.545], [4.889, 4.062, 7.598], [9.435, 6.366, 11.583], [2.571, 5.163, 8.299], [4.986, 8.916, 6.071], [5.643, 7.546, 11.678], [1.629, 0.193, 9.425], [9.279, 9.837, 11.808], [0.806, 8.001, 5.578], [0.138, 6.085, 7.243], [6.625, 2.439, 6.448], [1.327, 9.693, 12.424], [8.76, 1.51, 9.206], [8.505, 6.88, 12.881], [9.708, 1.876, 11.626], [8.622, 6.143, 10.168], [4.069, 7.5, 11.29], [2.778, 10.134, 8.464], [0.191, 9.143, 11.419], [1.266, 2.675, 8.354], [3.678, 4.028, 8.665], [6.469, 0.862, 6.968], [3.355, 7.645, 12.764], [3.897, 8.93, 13.658], [7.778, 6.904, 15.268], [7.447, 4.266, 8.228], [7.717, 10.283, 6.912], [4.834, 8.659, 7.677], [3.55, 8.438, 5.384], [7.453, 0.62, 9.604], [1.484, 5.181, 7.074], [7.299, 7.582, 7.662], [9.758, 9.051, 19.25], [7.801, 9.544, 9.383], [2.868, 9.4, 14.809], [5.354, 0.035, 6.043], [7.082, 0.572, 15.973], [2.321, 7.546, 6.006], [2.506, 1.338, 13.562], [0.313, 0.31, 14.752], [4.383, 3.734, 24.158], [6.828, 7.228, 24.206], [2.671, 7.133, 20.531], [7.148, 5.476, 22.394], [8.265, 0.228, 22.674], [1.093, 2.341, 18.597], [4.427, 5.473, 22.198], [9.276, 2.122, 15.891], [5.772, 3.186, 20.105], [9.682, 8.976, 22.197], [8.265, 3.727, 22.68], [9.636, 7.228, 24.155], [4.382, 0.229, 24.149], [3.016, 7.225, 22.676], [6.823, 0.223, 24.199], [5.312, 1.208, 20.294], [1.19, 0.04, 17.106], [7.914, 3.773, 14.079], [0.778, 8.63, 20.379], [3.721, 6.024, 10.759], [9.629, 0.23, 24.15], [6.045, 1.393, 18.391], [5.654, -0.27, 17.274], [10.93, 5.476, 23.783], [6.88, 3.584, 16.778], [3.016, 3.727, 22.68], [5.681, 8.974, 23.777], [7.147, 1.978, 22.392], [1.902, 8.976, 22.396], [7.384, 3.035, 18.72], [5.52, 5.594, 15.382], [6.827, 3.723, 24.209], [9.158, 4.187, 18.103], [9.675, 1.981, 22.198], [5.678, 5.474, 23.785], [3.013, 0.228, 22.678], [4.426, 1.984, 22.199], [9.114, 5.555, 19.739], [8.268, 7.226, 22.679], [6.606, 8.698, 20.216], [1.897, 5.475, 22.389], [1.265, 4.948, 17.676], [3.788, 0.464, 16.91], [6.862, 5.176, 19.02], [10.189, 2.285, 20.147], [9.634, 3.734, 24.155], [4.429, 8.974, 22.193], [1.896, 1.976, 22.388], [3.374, 0.732, 20.45], [3.906, 5.716, 18.64], [3.204, 4.087, 20.543], [0.718, 0.386, 20.331], [2.097, 0.619, 18.893], [4.998, 9.667, 19.227], [10.928, 8.975, 23.785], [1.88, 5.346, 19.595], [1.578, 7.224, 24.205], [1.572, 0.228, 24.207], [5.678, 1.976, 23.784], [5.048, 8.081, 17.27], [1.576, 3.724, 24.206], [6.936, 0.153, 20.771], [4.385, 7.227, 24.148], [5.029, 5.115, 20.188], [10.927, 1.977, 23.782], [10.617, 3.282, 17.01], [5.294, 7.204, 20.034], [1.341, 6.191, 16.029], [7.152, 8.975, 22.386], [9.675, 5.478, 22.197], [2.163, 0.538, 15.634], [6.085, 6.606, 13.562], [9.307, 9.33, 16.725], [10.158, 3.482, 13.571], [1.905, 2.466, 15.86], [7.238, 0.853, 11.198], [7.082, 2.542, 15.179], [10.858, 4.21, 20.229], [8.811, 6.885, 17.945], [8.422, 3.682, 20.565], [3.342, 3.606, 14.222], [2.38, 7.33, 17.405], [2.812, 5.479, 15.052], [8.268, 1.134, 13.666], [3.743, 7.792, 18.622], [10.791, 6.724, 19.884], [9.099, 0.085, 15.34], [6.66, 6.065, 16.992], [8.053, 7.225, 20.6], [8.835, 1.672, 18.914], [10.477, 7.21, 14.884], [1.663, 3.764, 13.076], [5.309, 8.495, 14.304], [7.305, 8.979, 18.308], [2.289, 9.112, 19.149], [8.66, 9.092, 14.219]]}, "run_times": ["melt and quench of 2 cells with the learned potential PET-MAD, 64 runs (170 atoms): 2,594 to 6,460 s each on 4 vCPUs (AMD EPYC, Intel Xeon).", "r²SCAN relaxation, 128 runs (170 atoms): 470 to 13,228 s each on 16 vCPUs (AMD EPYC, Intel Xeon).", "HSE06 single point, 4 runs (170 atoms): 803 to 1,091 s each on 16 vCPUs (AMD EPYC)."]}